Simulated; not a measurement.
{"formula": "Fe5As", "space_group": "C2/m", "property": "magnetic ground state among collinear orders", "method": {"name": "r²SCAN", "program": "dft", "known_error": "On metals of V to Ni other than oxides and halides in our tests, it told rightly whether a magnet has a net moment or is an antiferromagnet in 82 of 96, made strong magnets' net moments 14% too large on average, and gave moments to 13 of 22 that have no magnetic order. Its competing phases and elements may have used any of our builds. Put on one zero, their energies agreed within 0.13 meV per atom in nine of ten, but about one magnetic run in fifty ended in another state."}, "notes": ["The moments are spins alone, and a site's is that within a sphere whose radius is about 0.4 of its atom's shortest bond.", "A label such as Fe1 counts that element's sites, in the structure's order.", "Moments that are too large can reverse the polarisation's sign, as they do in iron.", "r²SCAN puts the magnetic metals Cr, Fe and Co too low in energy beside many of their compounds, so one that has been made can seem unstable, most of all where that element is among its competing phases.", "In our tests r²SCAN made most magnetic metals' net moments too large, a few by over half. A weak moment can be several times too large, and even a large one may not be real."], "caution": "Some of these results are doubtful; see the notes after them.", "values": {"magnetic_order": "ferromagnetic", "kind_of_order_is_decided_in_this_method": true, "net_moment_μB_per_formula_unit": 13.49, "magnetisation_T": 2.13, "site_moments_μB": {"Fe1": 2.89, "Fe2": 2.79, "Fe3": 2.77}, "spin_polarisation_at_fermi_level_percent": -38, "list_of_orders": [{"order": "parallel spins", "energy_meV_per_magnetic_atom": 0}, {"order": "spins opposed in none of the Fe2–Fe3 pairs at 2.48 Å, none of the Fe1–Fe2 pairs at 2.50 Å, none of the Fe2–Fe2 pairs at 2.51 Å and all of the Fe3–Fe3 pairs at 2.53 Å", "energy_meV_per_magnetic_atom": 59}, {"order": "spins opposed in none of the Fe2–Fe3 pairs at 2.48 Å, half of the Fe1–Fe2 pairs at 2.50 Å, none of the Fe2–Fe2 pairs at 2.51 Å and none of the Fe3–Fe3 pairs at 2.53 Å", "energy_meV_per_magnetic_atom": 116}, {"order": "spins opposed in all of the Fe2–Fe3 pairs at 2.48 Å, none of the Fe1–Fe2 pairs at 2.50 Å, all of the Fe2–Fe2 pairs at 2.51 Å and none of the Fe3–Fe3 pairs at 2.53 Å", "energy_meV_per_magnetic_atom": 242}]}, "structure": {"cell": {"a": 8.74, "b": 3.092, "c": 5.777, "beta": 108.7}, "sites": [["Fe", "2a", 0, 0, 0], ["Fe", "4i", 0.3338, 0, 0.163], ["Fe", "4i", 0.3272, 0, 0.6706], ["As", "2c", 0, 0, 0.5]], "relaxed_in": "r²SCAN", "starting_structure": "a calculated one from the Alexandria database"}, "ground_state": {"method": "r²SCAN", "program": "dft", "energy_above_hull_meV_per_atom": 47}, "notes_on_the_results": {"notes": ["By their coarse meshes of k-points, the list's energies can be several meV off.", "The polarisation is averaged over about 0.1 eV, and is negative since it favours the minority spin.", "This is the lowest state found from 28 collinear starts. The list's distances and energies, per Fe, are from rougher runs with fewer k-points, on the structure relaxed from parallel spins. With the two compared states relaxed and with the full k-points, the best other state lies 40 meV per Fe higher. The list leaves out further states, from +148 up.", "The best other state, which lay at +59 meV per Fe in the rougher runs, has relaxed into a structure that differs from the ground state's by a strain of up to 4.5% and shifts of up to 0.06 Å. A start with parallel spins that is relaxed from there reaches no clearly lower form."]}}